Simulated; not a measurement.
{"formula": "CdSiP2", "space_group": "I-42d", "property": "point defect", "of": {"defect": "P vacancy"}, "method": {"name": "DD-RSH-CAM supercell at one k-point, with the atoms relaxed from where r²SCAN left them after a search in PBEsol, and corrected for its size, with r²SCAN's changes of energy in a larger supercell of 96 atoms", "program": "VASP 6.6.1, with our DFT code for the band gap and the permittivities, and pydefect 0.10.1 for the correction", "known_error": "Seven anion vacancies' levels were 0.2 eV from measured ones on average; those tests had no larger supercell and no relaxation in the hybrid."}, "notes": ["Charges from +3 to −3 were calculated, in a supercell of 48 atoms whose images lie 10.4 Å apart. There, at one mean-value k-point, away from Γ, VASP relaxed 21 defect structures with PBEsol, and then, with r²SCAN, the best at each charge that the defect held. A relaxation stops, often at its first step in the second functional, once it is predicted to gain under 4 meV more in the first or 8 meV in the second, and that gain is counted. One that runs out of steps may have up to 50 meV left. The size correction (after Kumagai and Oba) uses a static permittivity of 11.8 to 12.3 by axis.", "Only the nearest neighbours are listed, so longer bonds may be left out.", "The remaining notes are on the crystal's structure and ground state.", "The gap in r²SCAN is typically 20 to 30% too narrow, by our tests."], "caution": "Some of these results are doubtful; see the notes after them.", "values": {"host_band_gap_eV": 2.04, "stable_charges": [3, 1, 0, -1], "further_charges_may_be_stable": true, "transition_levels": [{"charges": "+3/+1", "above_valence_band_eV": 0.3, "below_conduction_band_eV": 1.74}, {"charges": "+1/0", "above_valence_band_eV": 0.82, "below_conduction_band_eV": 1.22}, {"charges": "0/-1", "above_valence_band_eV": 1.07, "below_conduction_band_eV": 0.98}], "capture_of_a_carrier": {"charge_before": -1, "captures": "hole", "zero_phonon_line_eV": 1.07, "relaxation_energy_eV": 0.22, "mean_phonon_energy_meV": 33, "huang_rhys_factor": 6.8, "classical_barrier_to_nonradiative_capture_eV": 0.79, "emission_peak_if_radiative_eV": 0.84, "emission_width_at_300_K_eV": 0.27}}, "structure": {"cell": {"a": 5.694, "c": 10.482}, "sites": [["Cd", "4a", 0, 0, 0], ["Si", "4b", 0, 0, 0.5], ["P", "8d", 0.2962, 0.25, 0.125]], "relaxed_in": "r²SCAN", "starting_structure": "a calculated one from the Open Quantum Materials Database"}, "ground_state": {"method": "r²SCAN", "program": "our DFT code", "energy_above_hull_meV_per_atom": 0, "magnetic_order": "none"}, "notes_on_the_results": {"notes": ["VASP then relaxed the perfect cell and seven of the defect's structures in DD-RSH-CAM, on the same lattice. The perfect cell's atoms moved by up to 0.02 Å, which gained 0.02 eV, and the defect's structures were given the same moves beforehand. The valence-band top is the perfect cell's highest level, moved by r²SCAN's step from its k-point to the true top. The gap of 2.04 eV is DD-RSH-CAM's by our DFT code on r²SCAN's structure, less the 0.01 eV by which relaxing narrowed it at the cell's k-point. DD-RSH-CAM's share of exact exchange falls from 100% at short range to 10% at long range, which is the inverse of the crystal's electronic permittivity, and is half way between at 0.4 Å.", "With r²SCAN, VASP also relaxed the states that are stable or nearly so in a larger supercell, of 96 atoms whose images lie 13.2 Å apart, and corrected them likewise. That changed their energies by +0.01 eV at +3, +0.05 eV at +2, +0.12 eV at +1, +0.12 eV at 0, +0.13 eV at −1 and +0.05 eV at −2. DD-RSH-CAM wasn't run in that cell, and its energies at those charges are given the same changes.", "As the Fermi level rises through the gap, the defect's charge goes from +3 to +1, then 0, then −1. (+3/+1) lies 0.30 eV above the valence-band top and 1.74 eV below the conduction-band bottom. It takes more than one electron at once, but there the charge +2 lies 0.02 eV higher, so near that a negative U isn't shown. (+1/0) lies 0.82 eV above the valence-band top and 1.22 eV below the conduction-band bottom. (0/−1) lies 1.07 eV above the valence-band top and 0.98 eV below the conduction-band bottom.", "Counting from the valence-band top, the study from r²SCAN's energies, in HSE06's gap of 2.0 eV, has (+3/+1) at 0.25 eV; (+1/0) at 0.83 eV; (0/−1) at 1.07 eV. That puts (+3/+1) 1.76 eV, (+1/0) 1.19 eV and (0/−1) 0.94 eV below HSE06's conduction-band bottom.", "At a charge of +3, its 2 nearest Si (at first 2.25 Å away) move about 0.6 Å outwards, and its 2 nearest Cd (at first 2.57 Å away) move about 0.35 Å outwards. At a charge of +1, its 2 nearest Si (at first 2.25 Å away) move about 0.1 Å inwards, and its 2 nearest Cd (at first 2.57 Å away) move about 0.15 Å outwards. At a charge of 0, with one unpaired electron and 51% of the atoms' spin on two Si and one P, one Cd atom nearby moves 1.1 Å towards the site, and then has 3 P at 2.79 to 3.15 Å and 2 Si at 2.95 to 2.98 Å. At a charge of −1, one Cd atom nearby moves 1.4 Å towards the site, and then has 2 Si at 2.69 to 2.80 Å, 2 P at 2.87 to 2.90 Å and 1 Cd at 3.40 Å.", "At a charge of −3 it can rearrange, but the best such structure that was found misses being stable by 0.58 eV where it comes nearest: its 2 nearest Si (at first 2.25 Å away) move about 0.2 Å inwards, and its 2 nearest Cd (at first 2.57 Å away) move by 0.5 to 0.7 Å inwards.", "The defect's own relaxation in DD-RSH-CAM gained 0.02 eV at +3, 0.03 eV at +2, 0.02 eV at +1, 0.02 eV at 0, 0.02 eV at −1, 0.03 eV at −2 and 0.02 eV at −3.", "At a charge of −1 the defect can capture a hole from the valence-band top, which frees 1.07 eV. The atoms then move, by 3.6 amu^½ Å in mass-weighted distance, and give 0.22 eV to phonons, so the emission peaks at 0.84 eV. Of that relaxation, 0.04 eV is the correction for the cell's size, mostly for the ions' polarisation beyond it. The motion and its forces are only those within the cell. By the forces that set off that motion, the phonons' mean energy is 33 meV, and so the Huang–Rhys factor is 6.8. That makes the band 0.20 eV wide at half its height in the cold, and 0.27 eV at 300 K. The two states' parabolas cross 0.79 eV up, which is the classical barrier to capture without light. Any error in DD-RSH-CAM's gap passes into these energies. Stiff modes rule the phonons' mean energy, so the Huang–Rhys factor is a lower bound. This hybrid's light wasn't checked against measurement.", "That near the valence-band top, and at so high a charge, (+3/+1) may not lie in the gap at all, given the error of the correction for the cell's size. Not every starting structure settled in the search for a distortion that traps an electron at a charge of +3, so a lower state at a charge of +2 may have been missed."]}, "run_times": {"this_property": ["Our DFT code, r²SCAN DFPT permittivity and Born charges with their ground state (8 atoms, 5×5×5 k-mesh, further k-points of its own for the field's response): 17 s on 16 vCPUs (AMD EPYC).", "Our DFT code, RPA@r²SCAN dielectric matrix at one q-point with its ground state (8 atoms, 4 k-points, 709 empty bands, 150 eV screening cutoff): 14 s on 16 vCPUs (Intel Xeon).", "Our DFT code, DD-RSH-CAM single point (8 atoms, 75 k-points): 26 s on 16 vCPUs (AMD EPYC).", "Our DFT code, DD-RSH-CAM's screened stand-in single point with band energies (8 atoms, 75 k-points, bands at 3 k-points): 37 s on 16 vCPUs (AMD EPYC).", "Our DFT code, r²SCAN single point (8 atoms, 75 k-points): 7 s on 4 vCPUs (AMD EPYC).", "Our DFT code, HSE06 single point with band energies (8 atoms, 75 k-points, bands at 3 k-points): 36 s on 16 vCPUs (AMD EPYC).", "Our DFT code, r²SCAN single point with band energies (8 atoms, 5×5×5 k-mesh, bands at 4 k-points): 8 s on 4 vCPUs (AMD EPYC).", "Our DFT code, r²SCAN DFPT Γ-point phonons, permittivity and Born charges with their ground state (8 atoms, 5×5×5 k-mesh, further k-points of its own for the field's response): 20 s on 16 vCPUs (AMD EPYC).", "pydefect, finite-size charge corrections, 36 runs: 2 to 4 s each on 4 vCPUs, summing to 1.8 min.", "Its runs, timed or not, include those on the perfect crystal, and the semilocal search for the defect's structures."]}}